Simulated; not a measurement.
{"formula": "InSiTe", "space_group": "R-3m", "property": "lattice thermal conductivity", "of": {"temperature_K": 600}, "method": {"name": "the phonons' Boltzmann equation with three-phonon, four-phonon and isotope scattering, and wave-like tunnelling between branches, on forces from r²SCAN+rVV10", "program": "The DFT code, phono3py 4.13 and FourPhonon 1.3, with our own scripts for the force constants", "known_error": "In our test of r²SCAN+rVV10 near 300 K on 14 crystals of layers or chains, and none of molecules, it was typically a factor of 1.4 from the measured value, and mostly too high."}, "notes": ["The crystal is taken as perfectly ordered, and any mixing of its elements on one kind of site, as in a solid solution, would usually lower the conductivity, and greatly if their masses differ widely.", "The conductivity is a mean over directions, for the perfect lattice as it is at 0 K, whether or not that survives to this temperature.", "The force constants were fitted to the forces in 124 randomly displaced supercells, with Born charges found by perturbation theory with r²SCAN.", "Across weak bonds the value is the least sure: in three layered crystals, other random supercells moved it by 11 to 24%, and the ratio of the best direction to the worst by up to 37%.", "The strongest bonds set the cubic forces' share, which says little of a loosely held atom.", "The carriers' medians are weighted by the heat that each mode carries, and that of the free path needn't be the product of the other two. These medians follow whichever modes still carry the heat, so more scattering can raise them.", "The carriers' speed along a direction is only its part that way, and the figures that name no direction are of the mean.", "Branches are counted from the lowest at each wavevector.", "The phonons' mesh has 2,025 wavevectors, and a listed mode's share of the heat is that of all its equivalent wavevectors together. The modes nearest Γ also stand for the longer waves that the mesh misses, so their shares, and those of the lowest frequencies, depend on the mesh. The four-phonon rates are sampled at random, so the lifetime and share of a mode that is scattered mostly that way can be far off.", "Tunnelling between branches is in the conductivity, and is left out of the shares of the heat and of the medians.", "The grains' walls are taken to scatter every phonon. The values by axis within one grain have the bulk crystal's tunnelling.", "Wavevectors q are in the reciprocal axes of the conventional cell.", "The values leave out spin–orbit coupling.", "The remaining notes are on the crystal's structure and ground state.", "Without spin–orbit coupling, a narrow gap in r²SCAN+rVV10 of a compound of Sb, Te, Hg or Tl can be too wide as well as too narrow.", "With spin–orbit coupling a gap in r²SCAN+rVV10 is usually too narrow, so it needn't be nearer the real one than the gap without."], "caution": "The crystal's structure or ground state is in some doubt; see the notes after the results.", "values": {"conductivity_W_per_m_K": 6.1, "conductivity_by_axis_W_per_m_K": {"a": 8.7, "b": 8.7, "c": 0.91}, "isotopically_pure_conductivity_W_per_m_K": 6.2, "conductivity_in_100_nm_grains_W_per_m_K": 4.1, "conductivity_by_axis_within_one_100_nm_grain_W_per_m_K": {"a": 5.9, "b": 5.9, "c": 0.59}, "frequency_below_which_heat_is_carried_in_100_nm_grains_cm-1": {"50%": 57, "90%": 209}, "percent_of_heat_by_the_lowest_three_branches_in_100_nm_grains": 41, "lattice_thermal_diffusivity_mm2_per_s": 4.5, "isochoric_heat_capacity_MJ_per_m3_K": 1.36, "heat_carriers": {"median_free_path_nm": 33, "median_speed_km_per_s": 1.9, "median_lifetime_ps": 25, "percent_of_heat_capacity_that_carries_half_the_heat": 5.0}, "heat_carriers_along_the_best_direction": {"median_speed_km_per_s": 1.6, "median_lifetime_ps": 24, "percent_of_heat_capacity_that_carries_half_the_heat": 2.8}, "heat_carriers_along_the_worst_direction": {"median_speed_km_per_s": 0.6, "median_lifetime_ps": 33, "percent_of_heat_capacity_that_carries_half_the_heat": 0.74}, "frequency_below_which_heat_is_carried_cm-1": {"50%": 48, "90%": 189}, "percent_of_heat_by_frequency_cm-1": {"0 to 25": 14, "25 to 50": 38, "50 to 75": 18, "75 to 100": 3, "100 to 125": 4, "125 to 150": 6, "150 to 175": 3, "175 to 200": 5, "200 to 225": 3, "225 to 250": 1, "over 250": 5}, "percent_of_heat_by_branch": {"1": 12, "2": 20, "3": 19, "4": 10, "5": 9, "6": 1, "7 to 18": 29}, "modes_that_carry_the_most_heat": [{"branch": 3, "at": "q = (1/15, 0, 0)", "equivalent_wavevectors": 6, "frequency_cm-1": 24, "speed_km_per_s": 3.5, "lifetime_ps": 77, "percent_of_heat": 2.6}, {"branch": 3, "at": "q = (1/15, 0, 1/3)", "equivalent_wavevectors": 6, "frequency_cm-1": 24, "speed_km_per_s": 3.5, "lifetime_ps": 70, "percent_of_heat": 1.9}, {"branch": 2, "at": "q = (1/15, 0, 0)", "equivalent_wavevectors": 6, "frequency_cm-1": 14, "speed_km_per_s": 2.1, "lifetime_ps": 130, "percent_of_heat": 1.6}, {"branch": 3, "at": "q = (0, 1/15, 1/3)", "equivalent_wavevectors": 6, "frequency_cm-1": 25, "speed_km_per_s": 3.5, "lifetime_ps": 56, "percent_of_heat": 1.5}, {"branch": 2, "at": "q = (0, 1/15, 1/3)", "equivalent_wavevectors": 6, "frequency_cm-1": 15, "speed_km_per_s": 2.0, "lifetime_ps": 120, "percent_of_heat": 1.1}, {"branch": 2, "at": "q = (1/15, 1/15, 1/3)", "equivalent_wavevectors": 12, "frequency_cm-1": 26, "speed_km_per_s": 2.2, "lifetime_ps": 63, "percent_of_heat": 1.0}, {"branch": 2, "at": "q = (1/15, 0, 1/3)", "equivalent_wavevectors": 6, "frequency_cm-1": 16, "speed_km_per_s": 2.1, "lifetime_ps": 79, "percent_of_heat": 0.8}, {"branch": 1, "at": "q = (1/15, 0, 0)", "equivalent_wavevectors": 6, "frequency_cm-1": 11, "speed_km_per_s": 1.9, "lifetime_ps": 80, "percent_of_heat": 0.8}], "heat_capacity_weighted_anharmonic_linewidth_percent_of_frequency": 1.3, "cubic_forces_at_classical_thermal_displacements_percent_of_harmonic": 24, "four_phonon_percent_of_heat_carrying_phonons_scattering": 33, "tunnelling_percent_of_conductivity": 1}, "structure": {"cell": {"a": 4.104, "c": 36.788}, "sites": [["In", "6c", 0, 0, 0.2463], ["Si", "6c", 0, 0, 0.1761], ["Te", "6c", 0, 0, 0.3799]], "relaxed_in": "r²SCAN+rVV10", "starting_structure": "a guess, made by putting other elements into a structure that a learned potential had relaxed, and scaling its cell"}, "ground_state": {"method": "r²SCAN+rVV10", "program": "dft", "energy_above_hull_meV_per_atom": 100, "magnetic_order": "none"}, "notes_on_the_results": {"notes": ["The conductivity would be 107% higher without four-phonon scattering, and 9% lower in the relaxation-time approximation. The rise without four-phonon scattering is more than those collisions' share suggests, partly since it rests on modes with little other scattering, which are sampled coarsely.", "Our own correction for the longest sound waves, which phono3py's mesh samples poorly, gives 6% of the conductivity.", "By the fitted force constants, the lowest optical mode at Γ is 34 cm⁻¹, moving the atoms mostly perpendicular to c, with 52% of its kinetic energy on Te and 48% on In; and the lowest mode of the waves that double the cell, at q = (0, 0, 3/2), is 16 cm⁻¹, moving the atoms mostly perpendicular to c, with 46% of its kinetic energy on Te, 43% on In and 11% on Si. Under 40 cm⁻¹ the fit can be off by tens of cm⁻¹, and can hide a weak instability.", "A separate calculation of its harmonic spectrum, by frozen waves, found no imaginary mode at its own wavevectors.", "The remaining notes are on the crystal's structure and ground state.", "The crystal's relaxation moved far from the starting structure."]}, "run_times": {"this_property": ["Drawing of randomly displaced supercells: 1 s on 4 vCPUs (AMD EPYC).", "r²SCAN+rVV10 single point, 96 runs: from 8 s (30 atoms, 8 k-points) to 18 s (30 atoms, 24 k-points) on 16 vCPUs, summing to 18 min.", "r²SCAN+rVV10 single point, 32 runs: from 18 s (18 atoms, 16 k-points) to 26 s (18 atoms, 18 k-points) on 4 vCPUs (AMD EPYC), summing to 11 min.", "r²SCAN DFPT permittivity and Born charges with their ground state (6 atoms, 256 k-points, further k-points of its own for the field's response): 61 s on 16 vCPUs (AMD EPYC).", "phono3py and FourPhonon, phonon Boltzmann transport with three-phonon scattering and randomly sampled four-phonon processes, after a fit of force constants to given forces (6 atoms, 2,025 three-phonon q-points): 4.4 min on 16 vCPUs (Intel Xeon).", "Together these used 7.0 vCPU-hours."]}}